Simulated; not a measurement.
{"subject": "Segregation of Al to the coincidence interface of Ir(111) with N-terminated WC-type TaN(0001)", "series": ["Guests at the coincidence interface of Ir(111) with N-terminated WC-type TaN(0001), in which the guest changes", "Al at the interfaces of Ir (fcc), in which the other material or the faces that meet changes"], "method": "Plane-wave PAW r²SCAN, at a cutoff of 570 eV, with no spin–orbit coupling, zero-point energy or entropy. The periodic cell has 184 sites and one guest for every 1.02 nm² of the interface, 10.9 Å from its images. Its size is fixed, and its second interface, whose atoms are held, is 12.8 Å away across the Ir. The learned potential PET-MAD proposed forms at the interface from 44 starts. r²SCAN relaxed 6 of those forms, mostly the likeliest to be lowest. The perfect crystal, in a cell of 108 sites, was searched likewise. The starts had the guest both on sites and in holes, and an atom that it replaces goes to the perfect crystal. A guest beside a vacancy wasn't tried, and a large one may lie lower there. Nor was it tried on the sites of the TaN or inside that, where it may lie lower. Relaxations ran to 0.015 eV/Å, looser than the program's default, on 4 k-points with a Gaussian smearing of 0.25 eV. Each energy is a single point on 25 k-points, at a smearing of 0.15 eV, with a search for lower electronic states, extrapolated to no smearing. In those the program solves a few k-points and interpolates to the rest, which isn't its default, and the search's trials take a coarser mesh. The other cells' meshes are about as dense. The other methods are such single points on r²SCAN's lowest structures, scaled to their own volume of Ir: PBEsol (480 eV, lengths × 0.9959) and RPBE (480 eV, lengths × 1.011). Neighbours are an element's atoms up to 1.25 times as far as its nearest. A segregation energy is a form's energy less that of the guest's lowest form in the perfect crystal, so a negative one means that the interface binds it. Whether the guest would dissolve or precipitate isn't tested.", "known_errors": "In our tests on 6 cases at interfaces, twice the area moved the lowest segregation energy by 0.04 eV on average (8% of the mean size, and at most 0.11 eV), and the change in the work of separation by 0.07 eV on average (8% of the mean size, and at most 0.18 eV). Harder searches on other potentials found a form over 0.05 eV lower, in the bulk or at the interface, in none of 20 random cases, and on the faces in 4 of 20. None of those tests had a compound wire or SiO2. ", "lab_check": "Too few measurements could be compared to pass or fail our segregation energies at interfaces. Against the only one, a loosely measured enthalpy at Al's interface with Al₂O₃, r²SCAN bound the guest too weakly, by 57% of the measured size.", "clean_interface": {"method": "r²SCAN", "surface_cells_of_wire_and_partner": [16, 13], "angle_between_their_shortest_lattice_vectors_deg": 13.9, "wire_strain_percent": 0, "partner_principal_strains_percent": [2.7, 2.7], "wire_thickness_A": 12.8, "partner_thickness_A": 10.0, "wire_atoms_in_a_full_layer": 16, "wire_atoms_added_at_the_interface": -3, "wires_outer_layers": [{"atoms": 13, "spacing_from_the_partners_first_layer_A": 1.84}], "pairs_across_the_interface": {"Ir-N": {"shortest_A": 1.97, "within_2.54_A": {"pairs_per_nm2": 12.7, "mean_A": 1.99}}, "Ir-Ta": {"shortest_A": 3.02, "within_3.73_A": {"pairs_per_nm2": 28.3, "mean_A": 3.42}}}, "work_of_separation_J_m2": 2.95, "parted_face": "The faces keep the interface's own arrangement or number of atoms, so they aren't both perfect.", "work_of_adhesion_against_a_perfect_face_J_m2": 2.29, "work_of_parting_one_layer_within_the_wire_J_m2": 4.73, "found_by": "learned potentials' searches over translations and the number of the wire's atoms, with the lowest forms relaxed in r²SCAN. The orientation and termination were chosen, and the interface was kept sharp."}, "in_the_perfect_crystal": [{"form": "in place of Ir", "r²SCAN": {"site_without_the_guest": {"neighbours": "12 Ir at a mean 2.72 Å", "Voronoi_volume_A3": 14.2}, "guest_to_neighbours_A": {"Ir": [2.71, 2.71, 2.71, 2.71, 2.71, 2.71, 2.71, 2.71, 2.71, 2.71, 2.71, 2.71]}, "guest_Voronoi_volume_A3": 14.1, "largest_move_of_the_host_A": 0.01, "guest_Bader_charge_e": 2.32, "guest_Hirshfeld_moment_muB": 0.0}, "PBEsol": {"guest_Hirshfeld_moment_muB": 0.0}, "RPBE": {"guest_Hirshfeld_moment_muB": 0.0}}], "at_the_interface": [{"form": "in place of Ir, 0.9 Å from the plane", "such_places_per_nm2": 0.98, "r²SCAN": {"site_without_the_guest": {"neighbours": "1 N at a mean 1.97 Å and 7 Ir at a mean 2.69 Å", "Voronoi_volume_A3": 15.5}, "guest_to_neighbours_A": {"N": [1.88], "Ir": [2.52, 2.67, 2.72, 2.74, 2.76, 2.8, 2.8]}, "guest_Voronoi_volume_A3": 15.4, "largest_move_of_the_host_A": 0.06, "guest_Bader_charge_e": 2.3, "guest_Hirshfeld_moment_muB": 0.0, "segregation_energy_eV": -0.89}, "PBEsol": {"guest_Hirshfeld_moment_muB": 0.0}, "RPBE": {"guest_Hirshfeld_moment_muB": 0.0}}, {"form": "in place of Ir, 0.9 Å from the plane", "such_places_per_nm2": 0.98, "r²SCAN": {"site_without_the_guest": {"neighbours": "1 N at a mean 1.98 Å and 8 Ir at a mean 2.73 Å", "Voronoi_volume_A3": 14.3}, "guest_to_neighbours_A": {"N": [1.87], "Ir": [2.5, 2.65, 2.7, 2.73, 2.78, 2.79, 2.89, 2.96]}, "guest_Voronoi_volume_A3": 14.1, "largest_move_of_the_host_A": 0.13, "guest_Bader_charge_e": 2.3, "guest_Hirshfeld_moment_muB": 0.0, "segregation_energy_eV": -0.65}}, {"form": "in place of Ir, 0.9 Å from the plane", "such_places_per_nm2": 0.98, "r²SCAN": {"site_without_the_guest": {"neighbours": "1 N at a mean 2.00 Å and 7 Ir at a mean 2.72 Å", "Voronoi_volume_A3": 15.0}, "guest_to_neighbours_A": {"N": [1.89], "Ir": [2.57, 2.63, 2.65, 2.74, 2.81, 2.87, 3.04]}, "guest_Voronoi_volume_A3": 15.1, "largest_move_of_the_host_A": 0.14, "guest_Bader_charge_e": 2.27, "guest_Hirshfeld_moment_muB": 0.0, "segregation_energy_eV": -0.65}}, {"form": "in place of Ir, 0.9 Å from the plane (the roomiest site)", "such_places_per_nm2": 0.98, "r²SCAN": {"site_without_the_guest": {"neighbours": "1 N at a mean 2.02 Å and 6 Ir at a mean 2.71 Å", "Voronoi_volume_A3": 15.9}, "guest_to_neighbours_A": {"N": [1.88], "Ir": [2.46, 2.77, 2.78, 2.89, 2.97, 3.01]}, "guest_Voronoi_volume_A3": 17.0, "largest_move_of_the_host_A": 0.06, "guest_Bader_charge_e": 2.18, "guest_Hirshfeld_moment_muB": 0.0, "segregation_energy_eV": -0.6}}, {"form": "interstitial, 0.8 Å from the plane", "such_places_per_nm2": 0.98, "r²SCAN": {"nearest_site_of_the_clean_cell_A": 2.21, "guest_to_neighbours_A": {"N": [2.13, 2.24], "Ir": [2.48, 2.58, 2.67, 2.7, 2.75, 2.82, 2.92, 3.09]}, "guest_Voronoi_volume_A3": 13.8, "largest_move_of_the_host_A": 0.11, "guest_Bader_charge_e": 2.31, "guest_Hirshfeld_moment_muB": 0.0, "segregation_energy_eV": -0.55}}, {"form": "interstitial, 0.8 Å from the plane", "such_places_per_nm2": 0.98, "r²SCAN": {"nearest_site_of_the_clean_cell_A": 2.22, "guest_to_neighbours_A": {"N": [2.1, 2.47], "Ir": [2.53, 2.61, 2.64, 2.68, 2.78, 2.79, 2.85, 3.01]}, "guest_Voronoi_volume_A3": 13.9, "largest_move_of_the_host_A": 0.19, "guest_Bader_charge_e": 2.29, "guest_Hirshfeld_moment_muB": 0.0, "segregation_energy_eV": -0.48}}], "lowest_form": {"segregation_energy_eV": {"r²SCAN": -0.89, "PBEsol": -0.92, "RPBE": -0.84}, "agreement": "The methods agree on the sign. In r²SCAN, PBEsol and RPBE the interface binds the guest. They span 0.08 eV, or 9% of the largest."}, "cohesion": {"method": "The cell is parted between its two materials by 13 Å of vacuum, with a dipole correction, and relaxed. The change in the work of separation is the guest's energy on the faces less that in its lowest form at the interface (Rice and Wang's measure), so a positive one strengthens it and a negative one embrittles it. This is ideal brittle parting, with no plasticity, and it matters only as far as the guest gathers there. r²SCAN relaxed 6 of the potential's forms on the faces. Some places that would also draw an added Ir atom out of the perfect crystal aren't counted for an added guest. The two materials stay joined at the cell's second interface.", "lab_check": "This sort missed its lab check, of the sign of a guest's effect on adhesion. With the guest in the lowest form that counted on either face, r²SCAN (in some cases r²SCAN+rVV10) had the right sign in 12 of 13 cases where it lowers a measured adhesion, and in 6 of 11 where it raises one (3 of 11 before we found values on oxides' faces unsound, and stopped counting them). With the guest kept on the wire's face those were 9 of 13 and 9 of 11. Most of the measurements are loose, and a bare face can be far more reactive than a real one.", "doubts": ["Some of these results are doubtful; see the notes after them."], "with_the_guest_on_the_face_of_the_wire": {"form": "in place of Ir, in the outermost plane of the face of Ir", "r²SCAN": {"site_without_the_guest": {"neighbours": "7 Ir at a mean 2.66 Å"}, "guest_to_neighbours_A": {"Ir": [2.58, 2.65, 2.66, 2.66, 2.67, 2.77, 2.77]}, "largest_move_of_the_host_A": 0.04, "guest_Bader_charge_e": 1.88, "guest_Hirshfeld_moment_muB": 0.0, "change_in_work_function_eV": -0.04, "segregation_energy_eV": -0.63}, "PBEsol": {"guest_Hirshfeld_moment_muB": 0.0}, "RPBE": {"guest_Hirshfeld_moment_muB": 0.0}, "change_in_work_of_separation_eV_per_guest": {"r²SCAN": 0.25, "PBEsol": 0.1, "RPBE": 0.31}, "at_this_coverage": {"r²SCAN": {"J_m2": 0.04, "percent_of_the_clean_work": 1.3}}, "agreement": "The methods agree on the sign. In r²SCAN, PBEsol and RPBE it raises the work of separation of the interface. They span 0.21 eV, or 68% of the largest."}, "with_the_guest_on_the_face_of_the_other_material": {"form": "added, 1.1 Å beyond the outermost plane of the face of TaN", "r²SCAN": {"guest_to_neighbours_A": {"N": [1.85, 1.85, 1.85]}, "largest_move_of_the_host_A": 0.2, "guest_Bader_charge_e": 2.15, "guest_Hirshfeld_moment_muB": 0.22, "change_in_work_function_eV": -0.88, "segregation_energy_eV": -0.24}, "PBEsol": {"guest_Hirshfeld_moment_muB": 0.0}, "RPBE": {"guest_Hirshfeld_moment_muB": 0.0}, "change_in_work_of_separation_eV_per_guest": {"r²SCAN": 0.65, "PBEsol": 0.6, "RPBE": 0.93}, "at_this_coverage": {"r²SCAN": {"J_m2": 0.1, "percent_of_the_clean_work": 3.4}}, "agreement": "The methods agree on the sign. In r²SCAN, PBEsol and RPBE it raises the work of this parting, which isn't the easiest. They span 0.33 eV, or 35% of the largest."}, "notes_on_the_results": {"doubts": ["So its faces are metastable, and the value of a guest that disturbs them is unsure by up to about 0.5 eV."]}}, "structure": {"about": "The lowest form at the interface, relaxed in r²SCAN, in Å, from the guest outwards. The interface is normal to z.", "cell": [[10.875, 0.0, 0.0], [-5.437, 9.418, 0.0], [-0.442, 0.39, 22.833]], "atoms": "Al 0.00 0.00 0.00; N -0.07 -0.60 1.78; Ir -0.14 -1.36 -2.11; Ir 2.66 0.20 -0.07; Ir 1.24 0.98 -2.21; Ir 1.16 2.48 -0.05; Ir 1.47 -2.34 -0.01; Ir -1.54 2.34 0.04; Ir -1.51 0.97 -2.16; N 0.88 2.17 1.90; N -2.07 1.46 1.75; Ta 1.19 0.47 3.03; Ta -1.74 -0.24 2.94; N 2.86 0.07 1.90; Ir 2.60 -1.37 -2.18; N -2.97 -1.45 1.72; Ta 0.37 -2.37 2.92; Ir -2.82 -1.32 -2.18; N 2.03 -2.92 1.79; Ir -0.18 3.34 -2.16; Ta -0.87 2.67 2.96; N -0.83 -3.67 1.79; Ir -3.96 -1.82 0.01; Ir -0.32 -4.39 0.01; Ir 1.19 -3.71 -2.17; N -0.05 -0.73 4.45; Ir -1.55 -3.66 -2.15; Ir 1.22 -0.56 -4.40; Ir 4.15 -2.08 0.01; Ir 3.96 1.05 -2.20; Ir -1.48 -0.55 -4.39; Ir 3.87 2.63 -0.05; Ta 3.28 -1.70 2.96; Ir -0.14 1.79 -4.39; Ir 2.52 3.39 -2.18; Ir -4.17 1.07 -2.18; N -1.28 4.37 1.77; Ir -2.84 3.37 -2.16; Ta -2.52 -3.12 2.93; Ta 2.07 3.38 3.04; Ir -4.21 2.79 -0.01; N 0.79 2.17 4.49; N 3.74 2.85 1.91; N -2.13 1.45 4.44; Ta -3.78 1.92 2.93; Ta 4.17 1.18 3.01; Ir -0.15 -2.92 -4.41; N 2.90 -0.01 4.48; Ir 2.58 1.81 -4.40; N -5.10 0.68 1.85; Ir -5.47 0.37 -0.07; N -2.96 -1.47 4.43; Ir -2.84 1.80 -4.40; Ta -4.62 -1.01 2.95; N 2.06 -2.89 4.43; N 4.95 -2.18 1.83; N -0.86 -3.61 4.43; N -4.17 3.62 1.78; Ir 3.92 -3.69 -2.17; Ir 2.58 -2.91 -4.39; Ir 5.35 -1.27 -2.18; Ir 3.95 -0.55 -4.41; Ir -2.86 -2.89 -4.39; Ta 2.50 -4.59 2.95; Ta 1.22 0.48 5.88; Ta -1.71 -0.25 5.85; Ir -4.21 -0.54 -4.40; Ir 1.21 4.17 -4.39; Ir -1.50 4.16 -4.39; Ta 0.38 -2.42 5.83; N -1.28 4.33 4.44; Ta -0.87 2.65 5.87; Ir -0.13 0.23 -6.63; N -5.04 0.71 4.46; Ir 5.03 -4.61 0.02; Ir -5.58 3.41 -2.18; Ta 3.32 -1.70 5.84; N 5.00 -2.20 4.44; Ir 1.22 -2.13 -6.63; Ta 2.07 3.37 5.89; Ir 2.57 0.23 -6.61; N -4.21 3.62 4.44; Ir -1.49 -2.13 -6.61; Ta -2.54 -3.15 5.84; Ir -2.84 0.24 -6.61; Ir 1.21 2.60 -6.61; Ta -3.79 1.93 5.85; Ir -1.49 2.59 -6.63; Ta 4.16 1.20 5.87; N -0.05 -0.72 7.26; Ta 5.43 -3.88 2.96; Ir -5.56 1.81 -4.40; Ir -4.21 4.16 -4.39; Ir 5.29 -2.90 -4.39; Ta -4.62 -0.98 5.84; N 0.81 2.16 7.30; N -2.12 1.44 7.29; Ta -5.85 4.10 2.96; N 2.91 0.00 7.25; Ta 2.48 -4.59 5.83; Ir 6.61 -3.63 -2.15; N -2.95 -1.46 7.26; Ir 3.93 -2.12 -6.63; Ir -0.13 -4.48 -6.62; N 2.05 -2.90 7.22; Ir 3.94 2.60 -6.58; N -0.88 -3.62 7.24; Ir -4.20 2.58 -6.63; Ir 2.59 -4.48 -6.63; Ir 5.31 0.24 -6.63; N -1.29 4.32 7.24; N 7.17 -4.42 1.86; N -5.03 0.72 7.24; Ta 5.41 -3.88 5.85; Ta 1.26 0.50 8.76; N -7.13 2.89 4.49; Ta -1.71 -0.24 8.77; Ir -0.14 -1.37 -8.85; Ir 7.79 -4.44 -0.01; Ir 1.22 1.01 -8.83; Ir -1.48 1.03 -8.84; Ta 0.38 -2.39 8.72; N 5.00 -2.19 7.22; N -4.21 3.62 7.24; Ta -0.87 2.64 8.77; Ir -6.95 4.17 -4.38; Ta -5.88 4.10 5.85; Ir 2.55 -1.36 -8.85; Ir -2.88 -1.31 -8.84; N 7.08 -4.36 4.47; Ta 3.33 -1.70 8.68; Ir -0.10 3.40 -8.84; Ir 5.29 -4.46 -6.63; Ir 6.65 -2.10 -6.61; Ta 2.09 3.35 8.77; Ta -2.55 -3.18 8.73; Ir -1.50 -3.67 -8.81; Ir 1.24 -3.73 -8.85; Ir 3.89 1.02 -8.82; Ta -3.80 1.95 8.75; Ta 4.19 1.20 8.73; Ir 2.58 3.39 -8.79; Ir -4.23 1.03 -8.87; Ir -2.82 3.35 -8.86; N 0.03 -0.68 9.89; Ta -4.62 -1.01 8.72; N 0.86 2.17 10.00; N 3.02 -0.05 9.85; N -2.19 1.49 9.96; Ir 3.95 -3.68 -8.86; Ta -2.98 4.84 8.70; Ir 5.28 -1.31 -8.85; N 2.07 -2.83 9.82; N -2.99 -1.55 9.90; N -0.86 -3.54 9.90; N -7.13 2.89 7.26; N -1.38 4.36 9.85; Ir -5.56 3.36 -8.79; Ta 5.39 -3.91 8.71; N 7.08 -4.37 7.26; N -5.00 0.63 9.86; Ir -1.50 -0.53 -10.96; Ir -0.09 1.79 -11.01; Ir 1.13 -0.66 -11.09; N 4.96 -2.24 9.82; Ir 8.01 -4.45 -6.61; Ta -5.90 4.12 8.73; N -4.25 3.75 9.89; Ir 2.47 1.83 -11.04; Ir -0.13 -3.07 -11.07; Ir -2.74 1.77 -11.15; Ir 6.67 -3.63 -8.83; Ir 3.83 -0.54 -11.01; Ir 2.58 -2.98 -11.02; Ir -2.82 -2.77 -11.10; Ir -1.38 4.15 -11.04; Ir 1.33 4.29 -11.01; Ir -4.30 -0.42 -11.08; Ir -4.14 4.01 -11.04; N -7.01 2.85 9.94; Ir 5.31 -2.84 -11.02; Ir -5.75 1.84 -11.02; N 6.97 -4.44 9.90; Ir -6.92 4.16 -10.89"}, "run_times": ["relaxations with the learned potential PET-MAD, which propose the guest's sites, 3 runs (108 to 184 atoms): 101 to 260 s each on 16 vCPUs (AMD EPYC, Intel Xeon).", "r²SCAN relaxation, 3 runs (108 to 109 atoms): 135 to 451 s each on 8 vCPUs (AMD EPYC).", "r²SCAN single point, with a search for lower electronic states, in the DFT code, 9 runs (108 to 185 atoms): 302 to 3,206 s each on 16 vCPUs (AMD EPYC, AMD EPYC 9755, Intel Xeon, Intel Xeon 6975P-C).", "PBEsol stresses of the perfect crystal, for its lattice, in the DFT code (1 atoms): 5 s on 16 vCPUs (AMD EPYC).", "PBEsol single point, with a search for lower electronic states, in the DFT code, 2 runs (108 to 184 atoms): 104 to 1,483 s each on 16 vCPUs (AMD EPYC, Intel Xeon).", "PBEsol single point, with a search for lower electronic states, in the DFT code, 3 runs (108 to 184 atoms): 21 to 45 s each on one H200.", "RPBE stresses of the perfect crystal, for its lattice, in the DFT code (1 atoms): 5 s on 16 vCPUs (AMD EPYC).", "RPBE single point, with a search for lower electronic states, in the DFT code, 2 runs (108 to 184 atoms): 145 to 797 s each on 16 vCPUs (Intel Xeon).", "RPBE single point, with a search for lower electronic states, in the DFT code, 3 runs (108 to 184 atoms): 22 to 53 s each on one H200.", "r²SCAN relaxation, 15 runs (184 to 185 atoms): 489 to 1,741 s each on 16 vCPUs (AMD EPYC, AMD EPYC 9755, Intel Xeon, Intel Xeon 6975P-C).", "r²SCAN relaxation (184 atoms): 28 s on one H200.", "r²SCAN single point, with a search for lower electronic states, in the DFT code (184 atoms): 321 s on one H200.", "r²SCAN single point, with a search for lower electronic states, in the DFT code, 2 runs (184 to 185 atoms): 363 to 389 s each on one H100.", "PBEsol single point, with a search for lower electronic states, in the DFT code, 2 runs (184 to 185 atoms): 56 to 70 s each on one H100.", "RPBE single point, with a search for lower electronic states, in the DFT code, 2 runs (184 to 185 atoms): 77 to 87 s each on one H100."]}